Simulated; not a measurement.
{"formula": "Sn2VF6", "space_group": "P-3m1", "property": "refractive index and optical absorption", "method": {"name": "r²SCAN+U by independent particles, moved to HSE06's gap, without excitons, local fields, phonons or spin–orbit coupling", "program": "dft", "known_error": "We have no test on magnets, and in our tests on 54 other crystals with direct gaps over 1.2 eV, it missed the refractive index measured below the gap by 3% on average."}, "notes": ["In a magnet one shift for all transitions is crude, and those within an ion's own shell, which colour many such crystals, are missing. Local fields would lower the index and the absorption most for light polarised perpendicular to its layers. In our tests on four layered semiconductors, that index less the one within the layers was 0.2 to 0.6 too high, so a large birefringence may be half the real one, and a small one many times too small or of the wrong sign.", "HSE06 can hold up moments and open a false gap in a compound that is really a metal, as many with one d electron or a mixed valence are.", "The onsets share the error of HSE06's gap. In our tests on 44 magnetic insulators of 3d metals, HSE06 missed the measured gap, mostly an edge of absorption, by 0.7 eV on average, and was usually too wide.", "The remaining notes are on the crystal's structure and ground state.", "In our tests on five chlorides and bromides, the gap in r²SCAN with a U was up to 1.5 eV too narrow. We have tested no fluoride, whose gap may be several eV too narrow.", "r²SCAN+U can choose the wrong magnetic order, or give one to a crystal that really has none."], "caution": "The crystal's structure or ground state is in some doubt; see the notes after the results.", "values": {"refractive_index_at_long_wavelengths": 1.8, "electronic_permittivity": 3.23, "refractive_index_at_589_nm": 1.88, "refractive_index_at_589_nm_by_polarisation": {"across c": 1.94, "along c": 1.76}, "birefringence_at_long_wavelengths": 0.132, "birefringence_at_589_nm": 0.186, "abbe_number": null, "onset_of_direct_absorption_at_1_per_μm_eV": 2.31, "onset_above_band_gap_eV": 0.11, "onset_of_direct_absorption_at_10_per_μm_eV": 5.18, "direct_absorption_at_589_nm_per_μm": 0, "efficiency_of_an_ideal_solar_cell_0.5_μm_thick_by_direct_absorption_percent": 14.2}, "structure": {"cell": {"a": 5.994, "c": 4.508}, "sites": [["Sn", "2d", "1/3", "2/3", 0.473], ["V", "1a", 0, 0, 0], ["F", "6i", 0.1735, 0.8265, 0.7575]], "relaxed_in": "r²SCAN+U (U = 1 eV on V)", "starting_structure": "a calculated one from the Alexandria database"}, "ground_state": {"method": "r²SCAN+U", "program": "dft", "energy_above_hull_meV_per_atom": 103, "magnetic_order": "antiferromagnetic"}, "notes_on_the_results": {"notes": ["Every transition is moved up by 0.76 eV, which makes the least direct gap 2.21 eV, as in HSE06. That is also its band gap, to within 0.02 eV.", "The transition across r²SCAN+U's least direct gap is weak: its Kane energy 2|p|²/m is 0.06 eV, as a mean over polarisations (0.09 across c and 0.00 along c). That is summed over the 3 transitions within about 0.03 eV of the lowest. The first transition at that point whose mean Kane energy is 1 eV or more lies 2.90 eV higher.", "Some polarisation reaches 1 per μm at 2.26 eV, and at 2.71 eV all of them do, a spread of 0.44 eV. By axis, it is first reached at 2.26 eV across c and 2.71 eV along c.", "Up to 9 eV, the mean ε₂, smoothed by 0.1 eV, has peaks of 0.66 at 3.1 eV, 7.2 at 5.8 eV and 2.9 at 8.3 eV.", "The mean index rises by 0.0575 from 656 to 486 nm, for an Abbe number of 15.4, which doesn't count, since the crystal absorbs at or near those wavelengths.", "Sunlight (AM1.5G) offers 10.6 mA/cm² above the band gap of 2.20 eV, of which a film 500 nm thick on a mirror, with no reflection at its front, absorbs 8.1. With only the radiative loss of a perfect absorber with that gap, a film's efficiency would be 14.2%.", "The remaining notes are on the crystal's structure and ground state.", "The crystal's relaxation moved far from the starting structure.", "The crystal's relaxation began in space group P-3 with 9 atoms in the primitive cell, and ended within 0.03 Å of the higher symmetry of space group P-3m1."]}, "run_times": {"this_property": ["HSE06 single point with band energies (18 atoms, 24 k-points, bands at 1 k-point, spin-polarised): 16 s on 16 vCPUs (AMD EPYC).", "r²SCAN+U single point with independent-particle optics (18 atoms, 196 k-points, 152 bands, k·p interpolation between the k-points, spin-polarised): 49 s on 16 vCPUs (AMD EPYC).", "r²SCAN+U single point with independent-particle optics (18 atoms, 196 k-points, 1 k-point for the optics, 34 empty bands, spin-polarised): 16 s on 16 vCPUs (AMD EPYC).", "Together these used 22 vCPU-minutes."]}}